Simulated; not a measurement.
{"formula": "LaPd6Sn", "space_group": "P4/mmm", "property": "orbital make-up of the electronic states", "method": {"name": "r²SCAN, with Löwdin's projections of the states", "program": "our DFT code", "known_error": "In our tests on 61 crystals, our DFT code and VASP agreed within 0.05 eV on a centre and 1 point on a share nine times in ten, but another choice of orbitals often changes a share by 10 to 60% of itself, and typically moves a centre by 0.1 eV, or by 0.3 for an early metal's d and 0.7 for a metal's p."}, "notes": ["Our DFT code projects the states on free atoms' orbitals, made orthogonal by Löwdin's method, and our own script averages over energy, so counts and shares are approximate.", "A shell's centre is the mean energy of the middle 80% of its filled states, over all its element's atoms, and its marks are the means around their 10% and 90% points. Its count includes its share of the bonds, so a formally empty shell has one too.", "Energies are from the Fermi level, and states are counted down to −12 eV, or −17 for La 5d, Sn 5s and Sn 5p. A shell may have gaps between its marks, so its centre is a mean and needn't be a level. Weight in a distant band can pull a mark far out, and the centre too.", "Densities of states are of both spins, and are converged to about 5%, except beside narrow peaks and in dips. Those at the Fermi level are averaged over about 0.1 eV, so beside a steep edge they take in its tail.", "The rest of the states lies in shells that aren't named, such as most elements' outer s, or in no orbital, as between the atoms. Most metals' empty p shells aren't projected on, so their neighbours' counts and shares take in part of that weight.", "The d shell of La is wide enough to take in part of the neighbours' states, so its weight in the filled states and at the Fermi level can be too high.", "The f shell of La is empty in the free atom, so its count is mixed in from other states, and its weight in the filled states and at the Fermi level depends much on the projection.", "These states are calculated without spin–orbit coupling, which would split Sn 5p."], "values": {"filled_shells": {"La 5d": {"electrons_per_atom": 2.2, "centre_eV": -2.98, "lower_mark_eV": -4.8, "upper_mark_eV": -0.9}, "La 4f": {"electrons_per_atom": 0.3, "centre_eV": -2.54, "lower_mark_eV": -4.0, "upper_mark_eV": -1.0}, "Pd 4d": {"electrons_per_atom": 9.3, "centre_eV": -2.84, "lower_mark_eV": -4.5, "upper_mark_eV": -1.3}, "Sn 5s": {"electrons_per_atom": 1.4, "centre_eV": -7.77, "lower_mark_eV": -9.5, "upper_mark_eV": -1.2}, "Sn 5p": {"electrons_per_atom": 2.3, "centre_eV": -4.51, "lower_mark_eV": -5.7, "upper_mark_eV": -1.5}}, "states_at_the_fermi_level_per_eV_per_atom": 0.24, "mean_states_per_eV_per_atom_in_ranges_from_the_fermi_level": {"−1.5 to 0 eV": 0.78, "−0.3 to 0 eV": 0.22, "0 to 0.3 eV": 0.28, "0 to 1.5 eV": 0.35}, "shares_at_the_fermi_level_percent": {"Pd 4d": 36, "Sn 5p": 20, "La 5d": 11, "Sn 5s": 1, "La 4f": 1, "the rest": 29}, "states_at_the_fermi_level_per_eV_per_atom_of_its_element": {"La 5d": 0.21, "La 4f": 0.026, "Pd 4d": 0.12, "Sn 5s": 0.027, "Sn 5p": 0.39}}, "structure": {"cell": {"a": 4.147, "c": 8.06}, "sites": [["La", "1a", 0, 0, 0], ["Pd", "1c", 0.5, 0.5, 0], ["Pd", "1d", 0.5, 0.5, 0.5], ["Pd", "4i", 0, 0.5, 0.2669], ["Sn", "1b", 0, 0, 0.5]], "relaxed_in": "r²SCAN", "starting_structure": "a calculated one from the Alexandria database"}, "ground_state": {"method": "r²SCAN", "program": "our DFT code", "energy_above_hull_meV_per_atom": 24, "magnetic_order": "none"}, "notes_on_the_results": {"notes": ["Within 1.5 eV of the Fermi level the density of states, per eV and atom and averaged over about 0.1 eV, is highest (1.73) at the lower end of that range. Within 1.5 eV of the Fermi level it is lowest (0.21) at −0.20 eV."]}, "run_times": {"this_property": ["Our DFT code, r²SCAN single point with density of states (8 atoms, 405 k-points, 2,048-point k-mesh for the density of states): 17 s on 16 vCPUs (AMD EPYC)."]}}